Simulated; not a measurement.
{"material": "Fm-3m Pd(100) on Cmcm NbB(111)", "family": "joints between two conductors", "design": {"substrate": "NbB", "film": "Pd", "fit": 1}, "method": "One abrupt interface between two stoichiometric slabs in vacuum, at 0 K, with the film strained to the substrate. Indices are on the axes of each space group's standard setting. Each crystal was relaxed beforehand in r²SCAN+rVV10 in VASP. The learned potential PET-MAD ranked its faces and endings, and with D3 chose the arrangement, and but for magnetic metals and some other magnets set the film's thinning and inner displacements and each slab's far face, which DFT holds as they are. r²SCAN+rVV10 in our DFT code (PAW, 480 eV, dipole correction) relaxed up to 6 Å on each side of the interface, and the same atoms of each slab alone, for up to three pairs of endings. The values are those of the pair with the highest work of separation less the cost of its two cuts, which is the potential's less what the bare slabs gain in DFT.", "check_against_measurements": {"summary": "The works were compared with published values for 30 pairs. The 6 pairs of solid elements, whose values rest on estimated surface energies, were 0.27 J/m² off (root mean square), but the 24 of a metal on a carbide, nitride or boride, mostly measured as liquid drops and then raised by 28% (the median by which the solid metals' calculated surface energies exceed their liquids' measured surface tensions), were 1.3 J/m² too high on average, and their differences hardly beat predicting none (1.15 against 1.26 J/m²). The work functions of 41 faces, nearly all of elements, were 0.31 eV off, and 0.11 eV too low on average. Works between other compounds, and the distance, are unchecked. About a fifth of the library was added after this comparison: most of its magnets, ordered alloys and semimetals, every crystal of over 24 atoms, and those with Pr, Nd or a noble gas.", "properties": {"work of separation": {"bar": "missed, with an error in a change of 1.18 J/m², against a bar of 0.45 and 1.44 for predicting no change", "least_change_taken_as_resolved": "1.45 J/m²"}, "contact potential": {"bar": "missed, with an error in a change of 0.41 eV, against a bar of 0.30 and 0.82 for predicting no change", "least_change_taken_as_resolved": "0.45 eV"}}}, "warnings": ["Nothing tests how far the two crystals would react in time, or whether this interface could be grown. Other faces, endings or oxygen contents can give very different values."], "substrate": {"formula": "NbB", "space_group": "Cmcm", "lattice_lengths_A": [3.292, 8.725, 3.164], "face": "(111)", "cells_in_the_ending": 1, "outer_planes_before_relaxing": "NbB, NbB at 0.7 Å, NbB at 2.3 Å, NbB at 3.0 Å", "on_the_relaxed_bare_face": "each element's outermost atom lies at a depth of 0.0 Å for B and 0.1 Å for Nb", "bare_work_function_eV": 4.23}, "film": {"formula": "Pd", "space_group": "Fm-3m", "lattice_lengths_A": [3.897, 3.897, 3.897], "face": "(100)", "cells_in_the_ending": 1, "outer_planes_before_relaxing": "Pd, Pd at 1.9 Å", "note": "The lattice lengths are the unstrained crystal's, and the bare levels the strained film's.", "bare_work_function_eV": 5.17}, "fit": "8 cells of Pd(100) on 3 of NbB(111), with [01-1] along [11-2], in 61.8 Å² and 120 atoms; the film is strained by +2.6% and −0.9% in the plane and −1.2% along its normal", "values": {"work_of_separation_J_per_m2": 4.81, "shortest_distance_across_A": 2.07, "contact_potential_eV": 0.94}, "standard_errors": {}, "definitions": {"work_of_separation_J_per_m2": "The energy to part the interface into two relaxed slabs, with the film still strained.", "shortest_distance_across_A": "The shortest distance between an atom of the substrate and one of the film.", "contact_potential_eV": "The film's work function less the substrate's, on the bare faces that join."}, "search": ["the learned potential PET-MAD, with D3's dispersion, relaxed 32 placings, and has a work of separation of 5.19 J/m² for this one", "NbB ends, before relaxing and in one cell of its face, in NbB, NbB at 0.7 Å, NbB at 2.3 Å, NbB at 3.0 Å"], "other_endings": [], "bonding": "shortest distance across 2.07 Å (Pd–B, the film's atom first); contacts within 1.17 times their covalent radii and 0.7 Å of both atoms' shortest: Pd–B 13.0 per nm² at 2.07–2.44 Å, Pd–Nb 24.3 per nm² at 2.52–2.95 Å", "structure": {"cell_A": [[3.379, 4.509, 0.0], [-10.319, 4.509, 0.0], [0.0, 0.0, 38.4]], "symbols": "B Nb Nb B B Nb Nb B B Nb Nb B B Nb Nb B B Nb Nb B B Nb Nb B B Nb Nb B B Nb Nb B B Nb Nb B B Nb Nb B B Nb Nb B B Nb Nb B B Nb Nb B B Nb Nb B B Nb Nb B B Nb Nb B B Nb Nb B B Nb Nb B Pd Pd Pd Pd Pd Pd Pd Pd Pd Pd Pd Pd Pd Pd Pd Pd Pd Pd Pd Pd Pd Pd Pd Pd Pd Pd Pd Pd Pd Pd Pd Pd Pd Pd Pd Pd Pd Pd Pd Pd Pd Pd Pd Pd Pd Pd Pd Pd", "substrate_atoms": 72, "positions_from_the_learned_potential_A": [[-7.91, 3.87, 7.68], [-5.63, 4.51, 7.78], [-3.34, 6.33, 8.28], [-5.64, 7.07, 8.3], [-5.56, 3.25, 9.77], [-7.84, 3.99, 9.99], [-5.56, 5.74, 10.4], [-3.28, 6.48, 10.62], [-4.38, 7.16, 11.99], [-5.48, 3.4, 12.18], [-3.19, 5.16, 12.64], [-5.48, 5.89, 12.83], [-2.01, 6.59, 14.19], [-4.29, 7.32, 14.38], [-5.38, 4.58, 14.84], [-3.11, 5.31, 15.04], [-4.2, 6.01, 16.44], [-1.93, 6.73, 16.62], [-7.58, 3.99, 17.03], [-5.29, 4.74, 17.24], [-1.82, 5.39, 18.64], [-4.16, 6.17, 18.9], [-6.46, 7.92, 19.15], [-7.48, 4.14, 19.31], [1.22, 3.87, 7.68], [-10.19, 4.51, 7.78], [-7.91, 6.33, 8.28], [0.12, 2.56, 8.3], [-6.74, 7.75, 9.77], [1.29, 3.99, 9.99], [0.19, 1.23, 10.4], [-7.85, 6.48, 10.62], [1.37, 2.65, 11.99], [-6.66, 7.91, 12.18], [-7.76, 5.16, 12.64], [0.28, 1.38, 12.83], [-6.57, 6.59, 14.19], [1.46, 2.81, 14.38], [-9.95, 4.58, 14.83], [-7.67, 5.31, 15.03], [-8.76, 6.01, 16.4], [-6.48, 6.74, 16.59], [1.54, 3.99, 17.02], [-9.86, 4.74, 17.21], [-6.4, 5.42, 18.57], [-8.7, 6.13, 18.8], [-0.62, 3.4, 19.21], [1.67, 4.16, 19.3], [-3.35, 3.87, 7.68], [-1.06, 4.51, 7.78], [-2.15, 1.82, 8.28], [-4.45, 2.56, 8.3], [-0.99, 3.25, 9.77], [-3.28, 3.99, 9.99], [-0.99, 5.74, 10.4], [-2.09, 1.97, 10.62], [-3.2, 2.65, 11.99], [-0.91, 3.4, 12.18], [1.37, 5.16, 12.64], [-0.91, 5.89, 12.83], [-0.82, 2.08, 14.19], [-3.1, 2.81, 14.38], [-0.82, 4.58, 14.84], [1.46, 5.32, 15.03], [-3.02, 1.5, 16.41], [-0.74, 2.24, 16.6], [-3.02, 3.99, 17.07], [-0.74, 4.73, 17.24], [-0.64, 0.91, 18.56], [-2.94, 1.65, 18.81], [-5.24, 3.41, 19.2], [-2.9, 4.11, 19.42], [1.37, 5.25, 30.72], [1.61, 3.27, 28.82], [1.37, 5.25, 26.92], [1.6, 3.24, 24.97], [1.41, 5.24, 23.05], [1.56, 3.11, 21.08], [-0.31, 2.99, 30.72], [-0.08, 1.02, 28.82], [-0.32, 2.99, 26.92], [-0.09, 0.99, 24.97], [-0.3, 2.96, 23.03], [-0.33, 0.98, 20.79], [-4.16, 2.43, 30.72], [-0.55, 4.96, 28.82], [-4.16, 2.43, 26.92], [-0.5, 4.96, 25.03], [-4.12, 2.48, 23.2], [-0.51, 5.09, 21.19], [-2.47, 4.68, 30.72], [-2.24, 2.71, 28.82], [-2.47, 4.68, 26.92], [-2.2, 2.71, 25.03], [-2.41, 4.72, 23.2], [-2.3, 2.82, 21.19], [-6.32, 4.12, 30.72], [-2.71, 6.65, 28.82], [-6.32, 4.12, 26.92], [-2.71, 6.68, 25.04], [-6.31, 4.16, 23.12], [-2.65, 6.71, 21.28], [-4.63, 6.37, 30.72], [-4.4, 4.4, 28.82], [-4.63, 6.37, 26.92], [-4.39, 4.43, 25.05], [-4.67, 6.38, 23.15], [-4.22, 4.56, 21.24], [-8.48, 5.81, 30.72], [-8.24, 3.84, 28.82], [-8.48, 5.81, 26.92], [-8.28, 3.84, 24.99], [-8.54, 5.73, 22.97], [-8.29, 3.68, 21.19], [-6.79, 8.06, 30.72], [-6.55, 6.09, 28.82], [-6.79, 8.06, 26.92], [-6.6, 6.09, 25.0], [-6.86, 7.99, 22.98], [-6.56, 5.78, 20.78]], "relaxed_positions_A": [[-7.91, 3.87, 7.68], [-5.63, 4.51, 7.78], [-3.34, 6.33, 8.28], [-5.64, 7.07, 8.3], [-5.56, 3.25, 9.77], [-7.84, 3.99, 9.99], [-5.56, 5.74, 10.4], [-3.28, 6.48, 10.62], [-4.38, 7.16, 11.99], [-5.48, 3.4, 12.18], [-3.19, 5.16, 12.64], [-5.48, 5.89, 12.83], [-2.01, 6.59, 14.19], [-4.29, 7.32, 14.38], [-5.38, 4.58, 14.84], [-3.1, 5.31, 15.04], [-4.19, 6.02, 16.43], [-1.92, 6.73, 16.6], [-7.57, 4.0, 17.03], [-5.28, 4.75, 17.23], [-1.82, 5.41, 18.64], [-4.15, 6.17, 18.88], [-6.44, 7.94, 19.18], [-7.48, 4.15, 19.32], [1.22, 3.87, 7.68], [-10.19, 4.51, 7.78], [-7.91, 6.33, 8.28], [0.12, 2.56, 8.3], [-6.74, 7.75, 9.77], [1.29, 3.99, 9.99], [0.19, 1.23, 10.4], [-7.85, 6.48, 10.62], [1.37, 2.65, 11.99], [-6.66, 7.91, 12.18], [-7.76, 5.16, 12.64], [0.28, 1.38, 12.83], [-6.57, 6.59, 14.19], [1.46, 2.81, 14.38], [-9.95, 4.58, 14.83], [-7.67, 5.32, 15.03], [-8.76, 6.01, 16.4], [-6.48, 6.74, 16.59], [1.55, 4.01, 17.03], [-9.85, 4.74, 17.2], [-6.39, 5.43, 18.56], [-8.68, 6.14, 18.8], [-0.6, 3.41, 19.22], [1.69, 4.19, 19.33], [-3.35, 3.87, 7.68], [-1.06, 4.51, 7.78], [-2.15, 1.82, 8.28], [-4.45, 2.56, 8.3], [-0.99, 3.25, 9.77], [-3.28, 3.99, 9.99], [-0.99, 5.74, 10.4], [-2.09, 1.97, 10.62], [-3.2, 2.65, 11.99], [-0.91, 3.4, 12.18], [1.37, 5.16, 12.64], [-0.91, 5.89, 12.83], [-0.82, 2.08, 14.19], [-3.1, 2.81, 14.38], [-0.82, 4.58, 14.84], [1.46, 5.32, 15.03], [-3.02, 1.51, 16.41], [-0.73, 2.24, 16.59], [-3.02, 4.0, 17.07], [-0.73, 4.73, 17.23], [-0.63, 0.93, 18.56], [-2.95, 1.66, 18.8], [-5.24, 3.42, 19.22], [-2.88, 4.13, 19.46], [1.4, 5.24, 30.78], [1.64, 3.27, 28.89], [1.4, 5.24, 26.98], [1.63, 3.24, 25.03], [1.43, 5.24, 23.09], [1.55, 3.13, 21.11], [-0.29, 2.99, 30.78], [-0.05, 1.02, 28.89], [-0.29, 2.99, 26.98], [-0.05, 0.98, 25.03], [-0.28, 2.94, 23.09], [-0.29, 1.0, 20.83], [-4.13, 2.43, 30.78], [-0.52, 4.96, 28.89], [-4.13, 2.43, 26.98], [-0.48, 4.96, 25.08], [-4.09, 2.48, 23.23], [-0.52, 5.07, 21.23], [-2.44, 4.68, 30.78], [-2.21, 2.71, 28.89], [-2.44, 4.68, 26.98], [-2.17, 2.7, 25.09], [-2.38, 4.71, 23.25], [-2.29, 2.79, 21.2], [-6.29, 4.12, 30.78], [-2.68, 6.65, 28.89], [-6.29, 4.12, 26.98], [-2.68, 6.69, 25.09], [-6.28, 4.17, 23.15], [-2.6, 6.72, 21.3], [-4.6, 6.37, 30.78], [-4.37, 4.4, 28.89], [-4.6, 6.37, 26.98], [-4.37, 4.43, 25.1], [-4.66, 6.38, 23.16], [-4.18, 4.55, 21.26], [-8.45, 5.81, 30.78], [-8.21, 3.83, 28.89], [-8.45, 5.81, 26.98], [-8.25, 3.83, 25.05], [-8.5, 5.72, 23.0], [-8.23, 3.67, 21.21], [-6.76, 8.06, 30.78], [-6.52, 6.09, 28.89], [-6.76, 8.06, 26.98], [-6.57, 6.09, 25.05], [-6.84, 7.99, 23.02], [-6.54, 5.81, 20.81]], "largest_force_eV_per_A": 0.019}, "run_times": ["structure search with the learned potential PET-MAD and D3 (120 atoms): 186 s on 16 vCPUs (AMD EPYC).", "r²SCAN+rVV10 relaxation of a slab in our DFT code, 3 runs (48 to 120 atoms): 40 to 523 s each on 16 vCPUs (AMD EPYC).", "r²SCAN+rVV10 single point of a slab in our DFT code, 3 runs (48 to 120 atoms): 79 to 338 s each on 16 vCPUs (AMD EPYC, Intel Xeon)."]}